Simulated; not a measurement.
{"formula": "BaSO4", "space_group": "Pnma", "property": "relaxed structure and ground state", "method": {"name": "HSEsol", "program": "dft", "in_general": "The crystal is relaxed with density functional theory in a plane-wave PAW code, using HSEsol, a hybrid of PBEsol with a quarter of exact exchange at short range, with spin. DFT starts from a learned potential's guess (PET-MAD or PET-OMat) where that lies near the starting structure, and from the starting structure too where the guess goes far. A few collinear magnetic orders are tried wherever a moment survives, and the relaxation keeps the starting symmetry unless such an order lowers it. All this is at 0 K, for perfectly ordered crystals, without zero-point energy, spin–orbit coupling, a Hubbard U or long-range dispersion forces. Here r²SCAN relaxes each crystal first and searches its magnetic orders. HSEsol then relaxes it again on a coarser k-mesh, and its energy is corrected to the usual mesh by the change that r²SCAN shows between the two. In HSE06, where we tested it, that leaves an error of about 2 meV per atom in an insulator, and up to 20 in a metal. Where both functionals give a crystal no moments and a gap of over 0.15 eV, and r²SCAN shows that the coarser mesh displaces its structure, that is corrected in the same way.", "caveats": ["HSEsol keeps HSE06's screening length, which HSE06's authors chose partly by its agreement with 13 solids' measured band gaps, and this crystal may have been among them."]}, "structure": {"cell": {"a": 8.807, "b": 5.411, "c": 7.105}, "sites": [["Ba", "4c", 0.1848, 0.25, 0.1564], ["S", "4c", 0.0631, 0.25, 0.6897], ["O", "4c", 0.1846, 0.25, 0.5483], ["O", "4c", 0.4123, 0.25, 0.8946], ["O", "8d", 0.0806, 0.029, 0.8106]], "relaxed_in": "HSEsol", "starting_structure": "a measured one from the Crystallography Open Database", "before_relaxation": {"space_group": "Pnma", "cell": {"a": 8.881, "b": 5.454, "c": 7.157}, "sites": [["Ba", "4c", 0.1845, 0.25, 0.1584], ["S", "4c", 0.0625, 0.25, 0.691], ["O", "4c", 0.1824, 0.25, 0.5501], ["O", "4c", 0.412, 0.25, 0.8927], ["O", "8d", 0.0806, 0.0301, 0.8111]]}}, "values": {"volume_Å3_per_atom": 14.11, "density_g_per_cm3": 4.58, "formation_energy_eV_per_atom": -2.45, "band_gap_eV": 8.19, "least_direct_gap_eV": 8.25, "magnetic_order": "none"}, "measured": ["Measured at 293 K: a = 8.881 Å, b = 5.454 Å and c = 7.157 Å (Paulsen et al., Zeitschrift für Kristallographie - New Crystal Structures, 2023; COD 8107510). The relaxed volume is 2.3% smaller. In the measured cell, the relaxed fractional coordinates put every atom within 0.03 Å of its measured place."], "notes_on_the_results": {"notes": ["Relaxed BaSO₄: space group Pnma, 24 atoms in the primitive cell, 14.11 Å³ per atom, 4.58 g/cm³", "Neighbours: Ba has 12 O at 2.73 to 3.30 Å. S has 4 O (1 at 1.46, 1 at 1.47 and 2 at 1.48 Å). O1 has 1 S at 1.47 Å and 3 Ba (1 at 2.78 and 2 at 3.04 Å). O2 has 1 S at 1.46 Å and 3 Ba (1 at 2.73 and 2 at 3.30 Å). O3 has 1 S at 1.48 Å and 3 Ba (1 at 2.78, 1 at 2.79 and 1 at 2.88 Å). The shortest Ba–S distance is 3.49 Å.", "Formation energy: −2.450 eV per atom, from bcc Ba (space group Im-3m), orthorhombic S₈ (space group Fddd) and O₂ molecules.", "Magnetism: no moments.", "r²SCAN had relaxed the crystal to 14.52 Å³ per atom.", "Band gap (HSEsol): 8.19 eV, indirect, from a point near k = (0, 0, 0.33) to Γ. At their nearest, the two edges' k-points lie 0.29 Å⁻¹ apart. The least direct gap is 8.25 eV, at Γ. On this structure r²SCAN's gap is 7.24 eV, and its least direct gap is 7.30 eV. Here k is in the reciprocal axes of the conventional cell."]}, "run_times": {"this_calculation": ["The learned potential PET-MAD, first guess at the structure, which DFT may not use (24 atoms): 11 s on 4 vCPUs (Intel Xeon).", "r²SCAN single point, 3 runs (24 atoms): from 5 s (12 k-points) to 34 s (120 k-points) on 4 vCPUs, summing to 72 s.", "r²SCAN single point (24 atoms, 120 k-points): 4 s on 16 vCPUs (AMD EPYC).", "r²SCAN relaxation (24 atoms, 36 k-points, 7 steps): 65 s on 4 vCPUs (Intel Xeon 6975P-C).", "HSEsol relaxation (24 atoms, 12 k-points, 8 steps): 13 min on 16 vCPUs (Intel Xeon).", "r²SCAN single point with band energies, 2 runs (24 atoms, 36 k-points): 7 s (bands at 20 k-points) and 11 s (bands at 56 k-points) on 16 vCPUs (AMD EPYC).", "r²SCAN single point with band energies (24 atoms, 36 k-points, bands at 13 k-points): 11 s on 4 vCPUs (AMD EPYC).", "HSEsol single point with band energies (24 atoms, 24 k-points, bands at 2 k-points): 69 s on 16 vCPUs (AMD EPYC).", "Together these used 4.0 vCPU-hours."]}}